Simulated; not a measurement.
{"formula": "Ba3LaAg4", "space_group": "P4/mmm", "property": "Bader charges", "method": {"name": "r²SCAN, with Bader's analysis of the density", "program": "our DFT code", "known_error": "In our tests on over 100 crystals, our DFT code's and VASP's mean charges of an element differed by 0.01 e in the median, and by about 0.3 e at most, in perchlorates, where our DFT code's match a calculation with all the electrons."}, "notes": ["Sites are numbered by element in the order of the structure's list, and are given only where an element's atoms differ by 0.05 e or more.", "A Bader charge is not an oxidation state: in a salt it's usually smaller, and in an alloy it also counts how the atoms share the space.", "Our own script averages the atoms' charges, and gives any maximum of the density on a bond between two like atoms of a non-metal or metalloid to those atoms.", "Electrons between the atoms, as in an electride, count as an atom's unless the density has a maximum there."], "values": {"mean_charges_e": {"Ba": 1.12, "La": 1.36, "Ag": -1.18}, "charges_of_unlike_sites_e": {"Ag1": -1.13, "Ag2": -1.23}, "mean_basin_volumes_Å3": {"Ba": 30.1, "La": 25.1, "Ag": 35.7}}, "structure": {"cell": {"a": 4.008, "c": 16.073}, "sites": [["Ba", "1a", 0, 0, 0], ["Ba", "2g", 0, 0, 0.2568], ["La", "1b", 0, 0, 0.5], ["Ag", "2h", 0.5, 0.5, 0.1265], ["Ag", "2h", 0.5, 0.5, 0.4013]], "relaxed_in": "r²SCAN", "starting_structure": "a calculated one from the Alexandria database"}, "ground_state": {"method": "r²SCAN", "program": "our DFT code", "energy_above_hull_meV_per_atom": 35, "magnetic_order": "none"}, "run_times": {"this_property": ["Our DFT code, r²SCAN single point with Bader charges (8 atoms, 324 k-points): 21 s on 4 vCPUs (AMD EPYC)."]}}